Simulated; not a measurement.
{"formula": "MgMnSb2S4Br2", "space_group": "C2/m", "property": "electric field gradients and quadrupole couplings", "method": {"name": "r²SCAN+rVV10", "program": "dft", "known_error": "In our tests on 74 crystals, none a known magnet or with a U, 83 quadrupole couplings lay typically 10% from the measured ones, but small ones can be far off, and in four salts with nearly degenerate d orbitals Fe's Mössbauer splittings were mostly 1.6 to 3 times too large."}, "notes": ["The gradients are for atoms at rest. Vzz is the tensor's principal value of largest size. A coupling is the size of eQVzz/h, for the isotope's tabulated quadrupole moment Q (Stone, IAEA, INDC(NDS)-0833, 2021). A site's number counts its element's sites in the structure's order.", "Spin–orbit coupling is left out, which can move the gradients at and beside Sb. In our tests it moved some heavy elements' by next to nothing, and Bi's in Bi₂Se₃ by over half.", "The gradients are those of the magnetic state, whose order, uneven filling of the orbitals or slight distortion can give a site a gradient or an asymmetry that the structure's symmetry forbids. Where it makes a site's atoms differ, the largest is given. An NQR line leaves out the hyperfine field of that order, which would split it.", "The remaining notes are on the crystal's structure and ground state.", "A non-collinear magnetic order, of which none was calculated, may be lower.", "Without a U, the gap in r²SCAN+rVV10 of a compound with moments on an open d shell can be several times too narrow.", "r²SCAN+rVV10 can choose the wrong magnetic order, or give one to a crystal that really has none."], "structure": {"cell": {"a": 12.587, "b": 3.834, "c": 9.543, "beta": 91.45}, "sites": [["Mg", "2a", 0, 0, 0], ["Mn", "2c", 0, 0, 0.5], ["Sb", "4i", 0.2906, 0, 0.6907], ["S", "4i", 0.0738, 0, 0.2592], ["S", "4i", 0.3609, 0, 0.4495], ["Br", "4i", 0.3668, 0, 0.0669]], "relaxed_in": "r²SCAN+rVV10", "starting_structure": "a calculated one from the Open Quantum Materials Database"}, "values": {"sites": {"Mg": {"Vzz_1e21_V_per_m2": 0.32, "asymmetry": 0.67, "isotope": "25Mg", "quadrupole_coupling_size_MHz": 1.54, "highest_NQR_line_MHz": 0.43}, "Mn": {"Vzz_1e21_V_per_m2": -3.2, "asymmetry": 0.17, "isotope": "55Mn", "quadrupole_coupling_size_MHz": 25.5, "highest_NQR_line_MHz": 7.61}, "Sb": {"Vzz_1e21_V_per_m2": -20.9, "asymmetry": 0.09, "isotope": "121Sb", "quadrupole_coupling_size_MHz": 275, "highest_NQR_line_MHz": 82.2}, "S1": {"Vzz_1e21_V_per_m2": -8.69, "asymmetry": 0.35, "isotope": "33S", "quadrupole_coupling_size_MHz": 14.6, "highest_NQR_line_MHz": 7.44}, "S2": {"Vzz_1e21_V_per_m2": 8.48, "asymmetry": 0.26, "isotope": "33S", "quadrupole_coupling_size_MHz": 14.2, "highest_NQR_line_MHz": 7.2}, "Br": {"Vzz_1e21_V_per_m2": -9.36, "asymmetry": 0.15, "Vzz_axis": "at 80° to its shortest bond (to Mg)", "isotope": "79Br", "quadrupole_coupling_size_MHz": 69.8, "highest_NQR_line_MHz": 35.1}}}, "ground_state": {"method": "r²SCAN+rVV10", "program": "dft", "energy_above_hull_meV_per_atom": 0, "magnetic_order": "antiferromagnetic"}, "notes_on_the_results": {"notes": ["By Löwdin's projections, Br's p orbital along the axis of Vzz holds 1.93 electrons, and the two across it 1.87 each on average. These counts move charge from anions to cations, so they compare only between sites with like neighbours, and to about 0.03 electron. In our tests an imbalance of under 0.2 electron followed the gradient poorly."]}, "run_times": {"this_property": ["r²SCAN+rVV10 single point with electric field gradients (20 atoms, 80 k-points, spin-polarised): 37 s on 16 vCPUs (Intel Xeon).", "r²SCAN+rVV10 single point (20 atoms, 80 k-points, spin-polarised): 46 s on 16 vCPUs (Intel Xeon).", "Together these used 22 vCPU-minutes."]}}